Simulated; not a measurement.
{"material": "amorphous SiO₂/largely crystalline HfO₂ with an oxide layer of 75% B and 25% Sm", "family": "dipole layers between amorphous silica and largely crystalline hafnia", "design": {"dopant": "Sm", "codopant": "B", "share": 75}, "added_cations_1e14_per_cm2": {"B": 5.44, "Sm": 1.81}, "method": "Learned potentials made this structure. NEP89 quenched the two films, and PET-MAD relaxed them, and then, with every mass set to 25 u, melted the middle of the stack at 5000 K, held it at 3200 K for 4.5 ps, cooled it to 1400 K in 9 ps and then to 100 K, and relaxed it. r²SCAN in our DFT code at 500 eV (PAW, Γ point, dipole correction) then relaxed it for up to 12 steps, towards 0.12 eV/Å. Atoms tagged 0 stayed where the potentials put them, and those tagged 2 moved as one body. The undoped stacks' and crystalline oxides' values were calculated beforehand in our DFT code, with the same PAW files. A threshold shift is the vacuum step of a blank, which is the same stack with a layer of HfO₂, less this stack's. The learned potential is poor for open 4f shells, so it melted Y in place of Sm, and only the DFT relaxation tells the two apart. There Sm is trivalent, with its 4f electrons held in the core, so their levels are left out of the gap.", "check_against_measurements": "This method missed its check: for six elements, differences between mean shifts were 0.32 V off, where 0.25 was allowed and predicting no change gives 0.44. That supports a large change's direction, and not its size. The other quantities are unchecked. No measured shift was compared for B. No measured shift was compared for Sm.", "limits": "There is no silicon channel, gate metal or fixed charge, and the layer was put at the interface by hand. The potentials have no explicit long-range electrostatics. PET-MAD's energies favour large dipoles more than r²SCAN's do, so it probably exaggerates differences between layers. The slab's free faces can set its gap. The melt's height is fixed by an assumed volume for each oxide, which the added thickness mostly repeats.", "note": "This is one small glass. Its step scatters from glass to glass by 0.6 to 1.2 V, depending on the layer, so only the mean of many is a prediction. A state's shares are as our DFT code divides it among the atoms, and another division would give other shares.", "caution": "Some of these results are doubtful; see the notes after them.", "zero_of_the_shifts": "The blank only adds HfO₂ to HfO₂, which should shift nothing, yet its vacuum step lies 0.26 ± 0.05 V from that of the stack with no layer, for an unknown cause. So the zero of these shifts is unsure by about that much, and those from the blank were mostly more negative than the measured ones. This layer's mean shift is negative from the blank and positive from the stack with no layer, so the calculation doesn't show which way it moves a threshold.", "threshold_shift_of_all_cells_V": {"mean": -0.208, "standard_error": 0.078, "cells": 127, "mean_from_the_stack_with_no_layer": 0.052}, "r2SCAN": {"vacuum_step_hafnia_less_silica_eV": -1.679, "slab_gap_eV": 3.457, "highest_filled_state_shares": {"O": 0.91, "Si": 0.01, "Hf": 0.01, "B": 0.04, "Sm": 0.03}, "lowest_empty_state_shares": {"O": 0.39, "Si": 0.0, "Hf": 0.61, "B": 0.0, "Sm": 0.0}, "threshold_shift_V": 0.31, "largest_force_left_eV_per_angstrom": 0.105, "dopants": {"B": {"effective_coordination_number": 2.94, "oxygen_bond_angstrom": 1.366, "share_of_its_oxygens_on_Si": 0.29, "share_of_its_oxygens_on_Hf": 0.65}, "Sm": {"effective_coordination_number": 4.77, "oxygen_bond_angstrom": 2.28, "share_of_its_oxygens_on_Si": 0.36, "share_of_its_oxygens_on_Hf": 0.55}}, "Si_O_Si_bridges": 43, "oxygens_on_one_Si": 10, "O_O_bonds": 0}, "structure_from_the_learned_potentials": {"cell_angstrom": [10.5, 10.5, 29.0], "elements": "O O Si O O O O Si Si O O Si O O O Si O O Si Si Si O O Si O O O Si O O Si Si O O O O O Si Si O O O Si Si O O Si O O Si O O O O O O O O O Si O Si Si O O O O Si Si O O Si Hf O O O Hf Hf O O O Hf O Hf O Hf Hf O O Hf Hf O O O O Hf O O O O Hf Hf O Hf Hf O O O O O O O O O Hf Hf Hf Hf O O O O O Hf O O Hf O O O O Hf O O O Hf Hf O O O Hf O O O O B B B O O O O O O O O O O B Sm O B B Sm", "tags": "10001011101011000110110111110011001110110101000100010101111001010000100011221212111121222222212221121212211211221112122212211111111212221122122111111111111111111111", "positions_angstrom": [[8.358, 0.314, 10.702], [0.514, 7.755, 8.142], [7.578, 5.099, 6.181], [5.448, 2.96, 7.535], [6.025, 9.452, 10.341], [6.96, 9.418, 5.964], [7.709, 2.925, 13.726], [6.838, 4.28, 13.569], [2.515, 0.575, 9.59], [1.35, 4.02, 5.596], [3.953, 2.037, 15.007], [0.034, 3.964, 6.581], [1.036, 1.289, 9.777], [3.91, 7.81, 10.757], [3.249, 5.728, 5.827], [6.077, 6.374, 8.434], [7.47, 6.648, 5.607], [9.948, 6.216, 9.969], [9.98, 0.598, 10.297], [3.808, 7.034, 6.591], [5.341, 2.94, 11.222], [6.1, 4.096, 12.118], [5.039, 7.69, 5.762], [7.626, 7.346, 12.957], [1.202, 7.538, 11.38], [8.958, 7.58, 12.027], [6.206, 1.693, 10.619], [3.208, 5.803, 13.454], [6.71, 7.757, 7.868], [0.316, 5.029, 7.772], [6.845, 0.333, 9.966], [3.726, 1.4, 13.451], [4.504, 6.445, 7.965], [2.979, 3.756, 7.668], [7.333, 2.081, 15.986], [2.765, 10.463, 11.096], [10.405, 5.474, 12.449], [4.164, 3.02, 8.492], [10.246, 6.769, 11.468], [0.143, 10.472, 11.669], [4.05, 3.232, 5.344], [2.076, 6.156, 9.431], [5.555, 2.891, 5.928], [1.664, 10.498, 12.322], [9.461, 0.794, 8.775], [3.743, 1.508, 8.9], [9.966, 0.881, 7.245], [6.255, 7.77, 12.252], [0.534, 10.145, 6.933], [2.902, 4.169, 6.076], [2.411, 9.718, 8.672], [6.122, 6.63, 10.02], [6.595, 4.036, 5.416], [4.287, 2.353, 12.29], [0.008, 2.388, 6.968], [7.711, 8.088, 14.396], [4.155, 6.995, 13.866], [3.012, 5.63, 11.851], [1.836, 9.279, 13.428], [0.559, 6.25, 8.783], [9.084, 4.483, 6.015], [5.552, 7.966, 10.809], [1.488, 8.949, 7.586], [4.631, 3.678, 9.928], [8.576, 0.774, 6.435], [6.12, 1.372, 5.753], [6.996, 5.216, 7.716], [7.029, 0.372, 6.69], [2.61, 6.823, 10.821], [2.605, 8.134, 6.7], [6.599, 0.377, 8.314], [6.583, 7.89, 6.243], [7.483, 3.795, 17.021], [1.647, 7.195, 18.027], [6.612, 5.53, 23.648], [1.693, 0.282, 21.842], [8.252, 6.699, 15.77], [2.804, 9.029, 22.124], [5.572, 3.87, 17.761], [9.47, 3.78, 21.644], [4.353, 8.695, 17.001], [0.808, 2.215, 17.153], [2.752, 8.408, 19.91], [10.436, 4.448, 19.229], [4.17, 2.032, 23.612], [6.459, 0.453, 19.739], [0.217, 0.278, 23.229], [4.223, 0.283, 21.648], [9.418, 2.031, 23.604], [2.807, 2.032, 22.133], [8.054, 5.529, 22.12], [9.417, 5.534, 23.6], [6.613, 9.025, 23.649], [10.146, 6.781, 15.764], [1.361, 2.03, 23.656], [5.468, 0.276, 23.233], [4.22, 3.779, 21.649], [0.11, 9.338, 19.694], [2.929, 2.919, 16.888], [6.939, 3.777, 21.841], [0.775, 7.5, 19.839], [5.467, 7.277, 23.226], [8.168, 8.244, 17.135], [5.468, 3.778, 23.234], [8.056, 2.029, 22.126], [4.101, 5.496, 19.545], [7.266, 5.893, 17.31], [1.69, 3.78, 21.843], [5.534, 2.154, 19.89], [0.35, 4.283, 14.437], [9.467, 7.278, 21.637], [6.94, 0.278, 21.839], [0.65, 2.324, 19.259], [3.51, 5.914, 16.728], [1.421, 6.293, 16.309], [0.215, 3.78, 23.232], [5.563, 4.199, 19.805], [2.804, 5.531, 22.126], [1.359, 5.532, 23.65], [9.471, 0.283, 21.641], [5.643, 7.969, 18.738], [4.218, 7.277, 21.642], [6.612, 2.026, 23.652], [3.683, 7.179, 18.606], [8.126, 1.49, 19.91], [6.086, 4.45, 15.032], [9.962, 0.651, 19.546], [7.104, 5.518, 20.002], [0.79, 4.446, 17.411], [1.323, 5.517, 20.19], [7.869, 0.609, 14.241], [0.215, 7.279, 23.224], [7.738, 9.118, 19.992], [1.686, 7.28, 21.832], [4.17, 9.028, 23.599], [8.054, 9.028, 22.118], [4.321, 4.243, 16.053], [10.027, 2.552, 15.704], [6.938, 7.279, 21.831], [1.362, 9.026, 23.649], [7.705, 7.258, 18.907], [9.419, 9.03, 23.594], [4.168, 5.532, 23.604], [1.871, 8.23, 15.497], [8.762, 3.622, 18.442], [0.586, 5.304, 13.591], [5.379, 9.019, 17.829], [1.103, 9.009, 14.64], [3.492, 4.453, 14.25], [10.418, 9.519, 14.866], [2.097, 0.898, 16.187], [2.096, 1.317, 13.182], [5.983, 10.229, 17.937], [9.964, 0.676, 17.564], [9.603, 6.409, 19.062], [1.633, 6.126, 13.988], [4.415, 10.479, 13.571], [7.626, 5.751, 13.465], [9.837, 3.792, 15.211], [3.877, 8.845, 14.791], [8.784, 4.575, 15.6], [7.611, 1.843, 14.632], [3.03, 1.843, 16.014], [8.724, 10.132, 15.913]]}, "structure_after_r2SCAN": {"cell_angstrom": [10.5, 10.5, 29.0], "elements": "O O Si O O O O Si Si O O Si O O O Si O O Si Si Si O O Si O O O Si O O Si Si O O O O O Si Si O O O Si Si O O Si O O Si O O O O O O O O O Si O Si Si O O O O Si Si O O Si Hf O O O Hf Hf O O O Hf O Hf O Hf Hf O O Hf Hf O O O O Hf O O O O Hf Hf O Hf Hf O O O O O O O O O Hf Hf Hf Hf O O O O O Hf O O Hf O O O O Hf O O O Hf Hf O O O Hf O O O O B B B O O O O O O O O O O B Sm O B B Sm", "tags": "10001011101011000110110111110011001110110101000100010101111001010000100011221212111121222222212221121212211211221112122212211111111212221122122111111111111111111111", "positions_angstrom": [[8.38, 0.224, 10.681], [0.514, 7.755, 8.142], [7.578, 5.099, 6.181], [5.448, 2.96, 7.535], [6.009, 9.444, 10.327], [6.96, 9.418, 5.964], [7.755, 2.838, 13.52], [6.893, 4.206, 13.462], [2.522, 0.573, 9.579], [1.35, 4.02, 5.596], [4.083, 1.882, 14.947], [0.034, 3.964, 6.581], [1.037, 1.264, 9.757], [3.905, 7.789, 10.765], [3.249, 5.728, 5.827], [6.077, 6.374, 8.434], [7.47, 6.648, 5.607], [9.944, 6.198, 9.958], [9.996, 0.576, 10.294], [3.808, 7.034, 6.591], [5.394, 2.93, 11.164], [6.141, 4.114, 12.02], [5.039, 7.69, 5.762], [7.629, 7.318, 12.922], [1.219, 7.464, 11.397], [8.97, 7.542, 12.015], [6.279, 1.704, 10.569], [3.262, 5.634, 13.355], [6.71, 7.757, 7.868], [0.316, 5.029, 7.772], [6.87, 0.304, 9.958], [3.826, 1.322, 13.363], [4.504, 6.445, 7.965], [2.979, 3.756, 7.668], [7.437, 1.863, 15.743], [2.781, 10.455, 11.072], [10.381, 5.399, 12.411], [4.164, 3.02, 8.492], [10.254, 6.721, 11.461], [0.172, 10.499, 11.684], [4.05, 3.232, 5.344], [2.081, 6.156, 9.398], [5.555, 2.891, 5.928], [1.699, 10.486, 12.31], [9.461, 0.794, 8.775], [3.743, 1.508, 8.9], [9.966, 0.881, 7.245], [6.259, 7.766, 12.242], [0.534, 10.145, 6.933], [2.902, 4.169, 6.076], [2.411, 9.718, 8.672], [6.122, 6.626, 10.018], [6.595, 4.036, 5.416], [4.369, 2.323, 12.242], [0.008, 2.388, 6.968], [7.706, 8.014, 14.38], [4.237, 6.794, 13.789], [3.049, 5.523, 11.749], [1.888, 9.242, 13.38], [0.559, 6.25, 8.783], [9.084, 4.483, 6.015], [5.544, 7.962, 10.801], [1.488, 8.949, 7.586], [4.648, 3.681, 9.907], [8.576, 0.774, 6.435], [6.12, 1.372, 5.753], [6.996, 5.216, 7.716], [7.029, 0.372, 6.69], [2.624, 6.774, 10.803], [2.605, 8.134, 6.7], [6.599, 0.377, 8.314], [6.583, 7.89, 6.243], [7.543, 3.546, 16.854], [1.682, 6.957, 17.893], [6.702, 5.245, 23.476], [1.783, -0.003, 21.67], [8.277, 6.482, 15.647], [2.894, 8.744, 21.952], [5.63, 3.609, 17.597], [9.56, 3.495, 21.471], [4.38, 8.436, 16.935], [0.86, 1.958, 16.983], [2.805, 8.152, 19.779], [10.481, 4.178, 19.068], [4.26, 1.747, 23.44], [6.492, 0.172, 19.604], [0.308, -0.007, 23.057], [4.313, -0.003, 21.476], [9.509, 1.746, 23.431], [2.897, 1.746, 21.961], [8.144, 5.244, 21.948], [9.507, 5.249, 23.427], [6.704, 8.74, 23.476], [10.171, 6.564, 15.625], [1.451, 1.745, 23.484], [5.559, -0.009, 23.061], [4.311, 3.494, 21.477], [0.168, 9.063, 19.522], [2.965, 2.716, 16.787], [7.03, 3.492, 21.669], [0.809, 7.224, 19.697], [5.557, 6.992, 23.054], [8.186, 7.986, 17.035], [5.558, 3.493, 23.062], [8.146, 1.744, 21.954], [4.154, 5.223, 19.404], [7.32, 5.626, 17.166], [1.78, 3.495, 21.671], [5.586, 1.873, 19.721], [0.443, 4.15, 14.34], [9.558, 6.993, 21.465], [7.03, -0.007, 21.667], [0.701, 2.044, 19.092], [3.537, 5.691, 16.612], [1.449, 6.095, 16.165], [0.305, 3.494, 23.06], [5.613, 3.921, 19.64], [2.894, 5.246, 21.954], [1.45, 5.247, 23.478], [9.562, -0.002, 21.469], [5.699, 7.697, 18.634], [4.308, 6.992, 21.47], [6.703, 1.741, 23.48], [3.722, 6.918, 18.473], [8.172, 1.19, 19.742], [6.132, 4.285, 14.917], [10.01, 0.369, 19.352], [7.144, 5.23, 19.845], [0.812, 4.192, 17.253], [1.369, 5.235, 20.029], [7.822, 0.475, 13.897], [0.305, 6.994, 23.052], [7.817, 8.848, 19.839], [1.777, 6.995, 21.66], [4.26, 8.742, 23.426], [8.144, 8.743, 21.946], [4.362, 4.036, 15.934], [10.127, 2.335, 15.497], [7.028, 6.994, 21.659], [1.452, 8.741, 23.476], [7.753, 6.992, 18.77], [9.509, 8.745, 23.422], [4.259, 5.247, 23.432], [1.873, 8.057, 15.384], [8.796, 3.329, 18.28], [0.629, 5.189, 13.504], [5.44, 8.74, 17.724], [1.117, 8.867, 14.547], [3.509, 4.271, 14.139], [10.406, 9.326, 14.727], [2.234, 0.656, 16.064], [2.183, 1.289, 13.164], [6.072, 9.945, 17.775], [10.013, 0.439, 17.382], [9.645, 6.128, 18.921], [1.695, 5.999, 13.867], [4.502, 10.397, 13.394], [7.642, 5.712, 13.434], [9.923, 3.599, 15.069], [3.945, 8.734, 14.688], [8.845, 4.35, 15.451], [7.644, 1.697, 14.354], [3.127, 1.644, 15.927], [8.602, 9.975, 15.712]]}, "notes_on_the_results": {"known_limit": "Where our DFT code holds a lanthanide's 4f shell in the core, it uses pslibrary's PAW files with an added f projector. That projector was set by agreement with VASP, so a repeat in VASP isn't wholly independent. "}, "run_times": ["melt and quench of 2 cells with the learned potential PET-MAD, 64 runs (164 atoms): 2,184 to 7,458 s each on 4 vCPUs (AMD EPYC, Intel Xeon).", "r²SCAN relaxation in our DFT code, 128 runs (164 atoms): 127 to 865 s each on 16 vCPUs (AMD EPYC, Intel Xeon).", "HSE06 single point in our DFT code, 4 runs (164 atoms): 640 to 742 s each on 16 vCPUs (AMD EPYC, Intel Xeon)."]}